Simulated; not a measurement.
{"material": "amorphous Si₇₄Y₂₆ oxide", "nominal_atomic_percent": {"O": 65.16, "Si": 25.78, "Y": 9.06}, "how_its_cells_were_made": "The learned potential PET-MAD-S 1.6 cooled 6 melts of about 100 atoms (starting temperature 3800 to 4400 K) at 83 to 96 K/ps, with its pressure corrected to DFT's, to 45% of their starting temperature, and then to 300 K in a few ps. VASP, in r²SCAN+rVV10 without spin, then relaxed each glass's atoms and volume at 0 K. Springs kept the hot anions from pairing. So fast a quench leaves more disorder than a real glass has, and the composition may really crystallise or unmix.", "cell": "Number 1 of 6. One cell's values scatter about the glass's.", "atoms_in_the_cell": {"O": 67, "Si": 26, "Y": 10}, "structure": {"method": "A learned potential's quench, last relaxed in r²SCAN+rVV10 by our DFT code.", "cubic_cell_side_angstrom": 11.389, "positions_angstrom": {"O": [[9.68, 6.87, 8.5], [5.97, 5.12, 1.67], [1.6, 2.59, 6.28], [3.63, 1.33, 1.66], [10.71, 10.71, 8.76], [10.44, 10.99, 2.54], [5.37, 6.75, 11.33], [7.64, 7.05, 4.92], [6.86, 10.85, 11.17], [0.21, 1.26, 4.64], [1.43, 10.16, 1.48], [5.1, 2.75, 8.85], [9.2, 2.53, 9.74], [1.52, 10.93, 10.16], [3.28, 1.37, 10.24], [8.29, 9.35, 1.88], [0.09, 9.9, 5.95], [4.82, 9.59, 1.03], [1.58, 7.89, 8.41], [6.48, 2.69, 2.68], [6.65, 0.49, 4.16], [5.74, 8.72, 5.56], [3.43, 5.18, 5.0], [0.34, 6.04, 6.9], [0.25, 3.82, 4.06], [4.37, 10.75, 5.15], [2.2, 2.58, 3.53], [10.0, 1.64, 7.31], [3.45, 6.2, 1.65], [0.45, 1.37, 1.43], [8.6, 2.34, 4.3], [11.15, 6.31, 1.52], [8.99, 10.13, 6.86], [4.09, 10.48, 9.58], [10.6, 8.48, 2.8], [5.63, 1.16, 6.62], [10.39, 4.36, 8.48], [0.5, 2.63, 9.95], [5.97, 4.75, 4.28], [1.38, 4.36, 1.04], [7.45, 2.68, 7.7], [4.14, 3.7, 2.64], [0.04, 8.68, 10.38], [5.06, 6.98, 8.8], [8.62, 9.22, 9.27], [4.45, 1.76, 4.34], [9.11, 9.94, 4.38], [9.23, 5.46, 6.34], [2.39, 0.15, 7.8], [5.52, 6.25, 6.3], [8.27, 0.41, 8.85], [7.4, 7.75, 7.42], [9.78, 6.14, 3.75], [6.42, 4.77, 9.84], [6.25, 2.26, 11.09], [7.44, 7.19, 10.0], [10.62, 10.96, 11.39], [0.8, 6.16, 10.46], [10.03, 7.87, 5.7], [3.63, 8.6, 3.74], [8.37, 1.19, 2.04], [10.4, 4.41, 11.18], [3.24, 8.64, 6.37], [4.33, 4.22, 11.17], [2.64, 8.07, 10.72], [0.99, 6.86, 3.82], [5.21, 3.72, 6.5]], "Si": [[1.26, 7.65, 9.99], [8.76, 1.91, 8.23], [4.64, 5.54, 0.8], [0.07, 10.27, 10.16], [8.34, 7.71, 8.72], [1.1, 2.64, 4.8], [10.99, 6.93, 3.0], [9.15, 6.56, 5.17], [2.83, 0.11, 9.31], [6.56, 7.43, 6.06], [10.57, 3.49, 9.82], [3.66, 2.16, 3.03], [5.74, 4.08, 2.87], [4.21, 9.12, 5.13], [4.92, 4.97, 5.53], [0.2, 11.16, 1.39], [9.52, 9.67, 2.83], [9.94, 9.52, 5.69], [5.53, 3.44, 10.26], [9.13, 10.49, 8.4], [5.84, 2.58, 7.4], [6.02, 6.34, 9.87], [5.32, 0.64, 5.11], [10.34, 5.66, 7.55], [0.27, 5.31, 0.35], [7.52, 1.64, 3.37]], "Y": [[0.54, 0.73, 6.83], [4.83, 0.2, 0.08], [8.16, 1.07, 11.29], [10.35, 2.09, 3.13], [3.67, 8.55, 8.6], [3.02, 8.61, 1.62], [6.78, 8.87, 0.51], [1.93, 2.41, 0.18], [1.17, 7.79, 6.09], [2.19, 5.02, 3.25]]}}, "density": {"method": "The volume that VASP's r²SCAN+rVV10 gave after the learned potential's quench.", "known_error": "It was 4% from the measured density (root mean square) in 45 oxide glasses and dense films.", "g_per_cm3": 3.03}, "thermal_conductivity": {"method": "Calculated by the harmonic theory of Allen and Feldman, in r²SCAN+rVV10 without spin, by our plane-wave PAW DFT code. That relaxed the cell's atoms again at its volume, to 0.003 eV/Å, and found its force constants by perturbation theory, at 500 eV and Γ. They were interpolated to 4×4×4 wavevectors, with the long-ranged forces of the Born charges. A mode's diffusivity sums its couplings to the others by the heat flux, and we gave that sum's delta function a Gaussian's standard deviation of 1.3 meV, which is four spacings of the lower half of the modes. The modes have Bose–Einstein statistics, and the structure is frozen at every temperature. Anharmonicity, the long free paths of sound waves, any electrons' heat and a film's interfaces are left out.", "known_error": "It usually reads low, and it failed its check on films. For about 55 bulk oxide glasses at room temperature, it gave a median 0.8 of the measured value, and 0.65 to 1.1 for eight in ten. About a quarter of those were measured as diffusivities, which we multiplied by our own heat capacities. For 19 oxide and nitride films the median was 0.8 too, but that range was 0.5 to 1.6, and it predicted the changes between one laboratory's films no better than assuming none. In–Zn and In–Ga–Zn oxides read 0.45 to 0.75, and no oxide of Hf or Zr could be checked. Other temperatures are nearly unchecked, and the cold values can be much lower still, as Si₃N₄'s was at 100 K.", "at_300_k_w_per_m_k": 0.708, "along_x_y_and_z_at_300_k_w_per_m_k": [0.624, 0.685, 0.816], "by_temperature_w_per_m_k": {"100 K": 0.386, "150 K": 0.513, "200 K": 0.6, "250 K": 0.662, "300 K": 0.708, "400 K": 0.772, "500 K": 0.813, "600 K": 0.839}}, "dielectric_response": {"method": "Perturbation theory in r²SCAN+rVV10 by our DFT code, on a shifted 2×2×2 mesh, with the ions' part from the harmonic modes at Γ. One soft mode can dominate that part in a cell.", "known_error": "These weren't themselves checked against measurements. In 356 oxide cells both constants were a median 2% above those of a method in VASP, whose static constant erred by about 25% against measured oxides. That one was 1.6 to 1.8 times too high for five of nine films with much La or Zr, and only 0.4 to 0.6 of the four highest measured constants, those of Nb₂O₅, SrTa₂O₆, LaLuO₃ and a bismuth borate.", "electronic_dielectric_constant": 2.58, "static_dielectric_constant": 6.57, "mean_born_charges_e": {"O": -1.77, "Si": 3.21, "Y": 3.52}}, "run_times": ["r²SCAN+rVV10 relaxation, perturbation theory with a field and Allen–Feldman sums in our DFT code (103 atoms): 497 s on 16 vCPUs (AMD EPYC)."]}